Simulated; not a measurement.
{"formula": "CdIn4As4S", "space_group": "R3m", "property": "point defect", "of": {"defect": "Y on Cd's site"}, "method": {"name": "r²SCAN+rVV10 supercell at one k-point, searched from several starting structures in PBEsol, corrected for its size, and set against HSE06's band edges", "program": "VASP 6.6.1, with our DFT code for the band edges and the permittivity, and pydefect 0.10.1 for the correction", "known_error": "Twenty donors' levels were 0.15 eV from measured ones on average, but the seven deeper than 0.1 eV were 0.4 off and the worst 1.4; formation energies were 0.5 eV off for Schottky and Frenkel pairs, nearly all in halides, and a like calculation of neutral oxygen vacancies was 0.8 eV off."}, "notes": ["Charges from +1 to −1 were calculated, in a supercell of 70 atoms whose images lie 11.3 Å apart. There, at one mean-value k-point, away from Γ, VASP relaxed eleven defect structures with PBEsol, and then, with r²SCAN+rVV10, the best at each charge that the defect held. A relaxation stops, often at its first step in the second functional, once it is predicted to gain under 4 meV more in the first or 8 meV in the second, and that gain is counted. One that runs out of steps may have up to 50 meV left. The size correction (after Kumagai and Oba) uses a static permittivity of 12.6 to 12.9 by axis, from our DFT code's perturbation theory with r²SCAN. That functional gives this crystal a direct gap of only 0.19 eV, so the permittivity is a rough one, from a coarse k-mesh that avoids the points of high symmetry."], "caution": "Some of these results are doubtful; see the notes after them.", "structure": {"cell": {"a": 4.275, "c": 52.262}, "sites": [["Cd", "3a", 0, 0, 0], ["In", "3a", 0, 0, 0.1996], ["In", "3a", 0, 0, 0.3983], ["In", "3a", 0, 0, 0.6003], ["In", "3a", 0, 0, 0.7988], ["As", "3a", 0, 0, 0.1489], ["As", "3a", 0, 0, 0.5496], ["As", "3a", 0, 0, 0.7481], ["As", "3a", 0, 0, 0.9504], ["S", "3a", 0, 0, 0.3504]], "relaxed_in": "r²SCAN+rVV10", "starting_structure": "a calculated one from the Materials Project"}, "values": {"host_band_gap_eV": 0.47, "stable_charges": [1, 0], "transition_levels": [{"charges": "+1/0", "above_valence_band_eV": 0.47, "below_conduction_band_eV": 0.0, "kind": "shallow donor"}], "formation_energy_with_fermi_level_at_valence_band_top_eV": {"+1": 0.77, "0": 1.24}, "formation_energy_with_fermi_level_in_mid_gap_eV": 1.0, "growth_for_these_energies": {"favours_the_defect": "most", "chemical_potentials_from_elements_at_0_K_eV": {"Y": -3.71, "Cd": 0.0}, "in_equilibrium_with": ["the phases into which the crystal would decompose, in its place", "elemental Cd", "solid CdS from the Materials Project", "solid Y₂S₃ from the Materials Project"]}}, "ground_state": {"method": "r²SCAN+rVV10", "program": "our DFT code", "energy_above_hull_meV_per_atom": 13, "magnetic_order": "none"}, "notes_on_the_results": {"notes": ["Aligned by the mean electrostatic potential, HSE06's valence-band top lies 0.14 eV below r²SCAN+rVV10's, and its conduction-band bottom 0.17 eV above r²SCAN+rVV10's, whose gap is 0.16 eV with the supercell's settings. Unless it is said below, a deep level stays put while those edges move, so its depth changes by that edge's shift.", "The level (+1/0) is shallow: no deeper state of its electron was found by a search that began in PBEsol, and a hydrogen-like model with a calculated band mass of 0.059 free-electron masses binds it by under 0.01 eV.", "At a charge of +1, it has 3 S at 2.65 Å and 1 As at 2.75 Å, where Cd had 1 As at 2.59 Å and 3 S at 2.62 Å.", "These energies put the crystal 13 meV per atom above its competing phases of other formulas, which is within the functional's error, so it is taken as level with them, which narrows the chemical potentials' range or fixes them.", "At a charge of −1 the extra electrons spread widely from each of the search's usual starting structures that settled in PBEsol, whose conduction band lies too low. So four distorted starting structures were relaxed again at a k-point where that band lies 0.28 eV higher. The lowest structure that kept those electrons localised was relaxed in r²SCAN+rVV10 at the usual k-point, and kept them there too.", "With the Fermi level at the valence-band top, the formation energy is 3.41 eV at a charge of −1. By these runs that charge is never stable, and in a larger cell the defect may not keep it.", "With so narrow a gap in r²SCAN the bands are far from parabolic, so the band mass is rough, and so is a shallow level's depth. Only the nearest neighbours are listed, so longer bonds may be left out.", "The remaining notes are on the crystal's structure and ground state.", "In r²SCAN+rVV10, a gap as narrow as this crystal's is often half the real one, or less."]}, "run_times": {"this_property": ["Our DFT code, r²SCAN single point, 2 runs (10 atoms): 8 s (49 k-points) and 16 s (169 k-points) on 4 vCPUs (AMD EPYC).", "Our DFT code, r²SCAN single point with band energies, 4 runs (10 atoms, 100 k-points): from 12 s (bands at 8 k-points) to 32 s (bands at 55 k-points) on 4 vCPUs, summing to 70 s.", "Our DFT code, HSE06 single point (10 atoms, 64 k-points): 59 s on 16 vCPUs (AMD EPYC).", "Our DFT code, HSE06 single point with band energies (10 atoms, 64 k-points, bands at 3 k-points): 1.8 min on 16 vCPUs (AMD EPYC).", "Our DFT code, r²SCAN DFPT permittivity and Born charges with their ground state (10 atoms, 25 k-points): 3.0 min on 4 vCPUs (AMD EPYC 9R45).", "Our DFT code, r²SCAN DFPT Γ-point phonons with their ground state (10 atoms, 25 k-points): 42 min on 4 vCPUs (Intel Xeon 6975P-C).", "pydefect, finite-size charge corrections, 11 runs: 2 to 3 s each on 4 vCPUs (AMD EPYC), summing to 26 s.", "Its runs, timed or not, include those on the perfect crystal, and any on an element, but not those behind its hull of competing phases."]}}